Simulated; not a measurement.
{"formula": "SbB2O4F", "space_group": "P3_2", "property": "Seebeck coefficient against doping and temperature", "of": {"carriers": "holes"}, "method": {"name": "Boltzmann equation at a constant relaxation time, on r²SCAN's bands with spin–orbit coupling", "program": "The DFT code and BoltzTraP2 26.3.1", "known_error": "In our only tests with gaps over 1 eV in r²SCAN, on three oxides and TiCoSb, whose gaps reach 2.2 eV, it fell short of all 14 measured coefficients, typically by a third."}, "notes": ["BoltzTraP2 interpolated the bands from 138 k-points that symmetry leaves distinct, and misses further points near the edges by about 1 meV.", "Each mass is that of one parabolic band with as many holes and the same conductivity or Seebeck coefficient.", "The values without an axis are for grains of all orientations side by side.", "While one sign of carrier conducts, the coefficient depends on how the relaxation time changes with energy, and not on its length. The second set of values has scattering in proportion to the density of states, which in doped crystals missed measurements by more, nearly always falling short, and sometimes had the wrong sign.", "Doping only moves the Fermi level in the static crystal's bands, which is crude at 10²¹ per cm³. Phonon drag and polarons are left out, and whether the crystal can be so doped or so heated isn't calculated.", "The remaining notes are on the crystal's structure and ground state.", "The gap in r²SCAN is typically 20 to 30% too narrow, by our tests.", "With spin–orbit coupling a gap in r²SCAN is usually too narrow, so it needn't be nearer the real one than the gap without."], "caution": "Some of these results are doubtful; see the notes after them.", "values": {"net_doping_per_cm3": [1e+18, 1e+19, 1e+20, 1e+21], "seebeck_coefficient_microvolt_per_K": {"300 K": [668, 470, 274, 102], "600 K": [752, 554, 357, 169], "900 K": [795, 597, 399, 204]}, "seebeck_coefficient_with_scattering_by_density_of_states_microvolt_per_K": {"300 K": [611, 413, 221, 68], "600 K": [703, 505, 308, 124], "900 K": [755, 557, 359, 169]}, "seebeck_coefficient_by_axis_microvolt_per_K": {"a": {"300 K": [661, 463, 268, 97], "600 K": [748, 550, 352, 166], "900 K": [792, 594, 396, 202]}, "c": {"300 K": [681, 483, 287, 108], "600 K": [760, 562, 364, 173], "900 K": [799, 601, 403, 207]}}, "conductivity_over_relaxation_time_1e18_per_ohm_m_s": {"300 K": [0.012, 0.12, 1.2, 9.6], "600 K": [0.009, 0.09, 0.89, 7.8], "900 K": [0.0071, 0.071, 0.7, 6.5]}, "conductivity_over_relaxation_time_by_axis_1e18_per_ohm_m_s": {"a": {"300 K": [0.012, 0.12, 1.2, 8.8], "600 K": [0.0084, 0.084, 0.82, 7.1], "900 K": [0.0065, 0.065, 0.64, 5.8]}, "c": {"300 K": [0.013, 0.13, 1.3, 11], "600 K": [0.01, 0.1, 1.0, 9.2], "900 K": [0.0083, 0.083, 0.82, 7.7]}}, "fermi_level_below_the_valence_band_top_eV": {"300 K": [-0.14, -0.08, -0.02, 0.07], "600 K": [-0.34, -0.22, -0.1, 0.04], "900 K": [-0.56, -0.38, -0.2, -0.01]}, "conductivity_mass_in_electron_masses": {"300 K": [2.3, 2.3, 2.4, 2.9], "600 K": [3.1, 3.1, 3.2, 3.6], "900 K": [4.0, 4.0, 4.0, 4.4]}, "seebeck_mass_in_electron_masses": {"300 K": [3.9, 3.9, 3.9, 3.7], "600 K": [3.7, 3.7, 3.7, 3.6], "900 K": [3.4, 3.4, 3.4, 3.3]}, "highest_power_factor_over_relaxation_time_1e10_W_per_m_K2_s": {"300 K": 12, "600 K": 22, "900 K": 27}, "doping_at_that_power_factor_per_cm3": {"300 K": 4e+20, "600 K": 1e+21, "900 K": 1e+21}, "seebeck_coefficient_at_that_power_factor_microvolt_per_K": {"300 K": 165, "600 K": 172, "900 K": 204}, "gap_of_these_bands_eV": 4.68}, "structure": {"cell": {"a": 6.771, "c": 6.382}, "sites": [["Sb", "3a", 0.0338, 0.2754, 0], ["B", "3a", 0.0331, 0.3039, 0.4401], ["B", "3a", 0.5434, 0.3077, 0.993], ["O", "3a", 0.0711, 0.9003, 0.6349], ["O", "3a", 0.3132, 0.1435, 0.9247], ["O", "3a", 0.4546, 0.0521, 0.6129], ["O", "3a", 0.5547, 0.2884, 0.2202], ["F", "3a", 0.2252, 0.4737, 0.5441]], "relaxed_in": "r²SCAN", "starting_structure": "a guess, made by putting other elements into another crystal's structure, and relaxing or resizing it with learned potentials"}, "ground_state": {"method": "r²SCAN", "program": "dft", "energy_above_hull_meV_per_atom": 8, "magnetic_order": "none"}, "notes_on_the_results": {"notes": ["The bands have a gap of 4.68 eV, against a gap of 4.82 eV without spin–orbit coupling.", "Within 0.3 eV of their top, the valence bands have maxima at L (3 valleys) and at L (one valley, 0.15 eV lower). Valleys with a barrier of under 15 meV between them count as one.", "The highest power factor is sought among the dopings of 10¹⁷ to 10²¹ per cm³ that give the coefficient the carriers' own sign, and leave the Fermi level within 0.5 eV of the gap. At 900 K it is still rising at one of those limits."]}, "run_times": {"this_property": ["r²SCAN+SOC single point with band energies, 3 runs (24 atoms, 4×4×4 k-mesh): from 18 s (bands at 9 k-points) to 95 s (bands at 133 k-points) on 16 vCPUs, summing to 2.4 min.", "BoltzTraP2, band interpolation and Boltzmann transport (24 atoms, 22 bands, 138 irreducible k-points): 6 s on 4 vCPUs (AMD EPYC).", "BoltzTraP2, band interpolation and search for valleys (24 atoms, 22 bands, 138 irreducible k-points): 2 s on 4 vCPUs (AMD EPYC).", "Together these used 38 vCPU-minutes."]}}